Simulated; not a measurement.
{"formula": "YCu4", "space_group": "I4/mmm", "property": "electric field gradients and quadrupole couplings", "method": {"name": "r²SCAN", "program": "dft", "known_error": "In our tests on 74 crystals, 83 quadrupole couplings of various elements lay typically 10% from the measured ones, and within 25% four times in five, though small ones can be far off."}, "notes": ["The gradients are for atoms at rest. Vzz is the tensor's principal value of largest size. A coupling is the size of eQVzz/h, for the isotope's tabulated quadrupole moment Q (Stone, IAEA, INDC(NDS)-0833, 2021)."], "caution": "Some of these results are doubtful; see the notes after them.", "structure": {"cell": {"a": 5.815, "c": 4.5}, "sites": [["Y", "2a", 0, 0, 0], ["Cu", "8j", 0.1973, 0.5, 0]], "relaxed_in": "r²SCAN", "starting_structure": "a guess, made by putting other elements into a known structure and scaling its cell"}, "values": {"sites": {"Y": {"Vzz_1e21_V_per_m2": -6.31, "asymmetry": 0.0}, "Cu": {"Vzz_1e21_V_per_m2": -1.52, "asymmetry": 0.17, "Vzz_axis": "at right angles to c (towards a neighbouring Cu)", "isotope": "63Cu", "quadrupole_coupling_size_MHz": 8.1, "highest_NQR_line_MHz": 4.07}}}, "ground_state": {"method": "r²SCAN", "program": "dft", "energy_above_hull_meV_per_atom": 91, "magnetic_order": "none"}, "notes_on_the_results": {"notes": ["By Löwdin's projections, Cu's d orbitals hold 9.76 electrons, and dxy + dx²−y² − (dxz + dyz)/2 − dz² is +0.02, with z along the axis of Vzz. These counts move charge from anions to cations, so they compare only between sites with like neighbours, and to about 0.03 electron. A positive imbalance makes Vzz more positive, but uneven p orbitals, which aren't counted, often outweigh it.", "At Y, a coarser mesh of k-points may change the gradient by up to a quarter, or by 0.04 × 10²¹ V/m² where it is small.", "The remaining notes are on the crystal's structure and ground state.", "The crystal's relaxation began in space group I4/m with 5 atoms in the primitive cell, and ended within 0.03 Å of the higher symmetry of space group I4/mmm."]}, "run_times": {"this_property": ["r²SCAN single point with electric field gradients, 2 runs (5 atoms): 21 s (14×14×14 k-mesh) and 35 s (5,184 k-points) on 4 vCPUs (AMD EPYC).", "r²SCAN single point (5 atoms, 11×11×11 k-mesh): 13 s on 4 vCPUs (AMD EPYC).", "Together these used 4.6 vCPU-minutes."]}}